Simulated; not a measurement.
{"series": "Capture at the levels of Al_Hf–W_Hf in Hf₀.₅Zr₀.₅O₂ in hafnia's polar orthorhombic form, with Hf and Zr in alternate (001) planes", "what_changes": "the charge", "about": "These values are gathered from the members' own records, and the series may have further members that aren't given here. A pair of members is compared in the methods that have both. The methods disagree on it if two put it in opposite orders, each by more than any stated margin, and it's otherwise too close to tell if one is within that margin. Signs are counted likewise. A percentage is null where the mean size is within the margin. Agreement between methods doesn't show that they're right.", "quantities": [{"quantity": "the level above the valence band, in eV", "methods_and_checks": ["DFT, in supercells of 120 to 224 sites, with the screened hybrid HSE06, r²SCAN with 1/ε∞ of exact exchange (DD-r²SCAN), the middle-range hybrid HISS and plain r²SCAN. Each has its own band edges and its own curves, along the line between the two charges' minima. A small v is a vacancy. HSE06's levels passed their lab check, missing 55 measured ones, mostly in Si, Ge and GaN, by 0.13 eV on average (10% of the gap), while HISS's and r²SCAN's failed it. HSE06's differences within a host missed by 0.14 eV, nearly their own mean size, its only three in oxides were about 0.4 eV too shallow, and no gate oxide or silicon nitride was checked."], "members": [{"member": "(+2/+1)", "note": "Its own record has further notes. The search for starts, in HSE06 or r²SCAN, met a state well under its own lowest Al_Hf–W_Hf(+2), at this charge or another, in which the host had rearranged further or another defect had formed. That state wasn't taken as a start.", "HSE06": 0.77, "DD-r²SCAN": 1.19, "HISS": 1.31, "r²SCAN": 0.14}, {"member": "(+1/0)", "HSE06": 3.36, "DD-r²SCAN": 3.63, "HISS": 3.72, "r²SCAN": 2.73}, {"member": "(0/-1)", "HSE06": 3.86, "DD-r²SCAN": 4.12, "HISS": 4.32, "r²SCAN": 3.17}, {"member": "(-2/-3)", "note": "-3 is never the stable charge.", "HSE06": 5.18, "DD-r²SCAN": 5.64, "HISS": 6.05, "r²SCAN": 4.27}], "agreement": {"margin": 0.03, "all methods": {"on_each_member's_sign": {"agree": 4, "disagree": 0}, "on_each_pair's_order": {"agree": 6, "disagree": 0}}, "DD-r²SCAN against HSE06": {"on_each_member's_sign": {"agree": 4, "disagree": 0}, "on_each_pair's_order": {"agree": 6, "disagree": 0}, "mean_difference": 0.353, "mean_absolute_difference_as_percent_of_the_mean_size": 10.7, "mean_absolute_difference_in_changes_between_members_as_percent_of_their_mean_size": 5.5}, "HISS against HSE06": {"on_each_member's_sign": {"agree": 4, "disagree": 0}, "on_each_pair's_order": {"agree": 6, "disagree": 0}, "mean_difference": 0.558, "mean_absolute_difference_as_percent_of_the_mean_size": 16.9, "mean_absolute_difference_in_changes_between_members_as_percent_of_their_mean_size": 11.7}, "r²SCAN against HSE06": {"on_each_member's_sign": {"agree": 4, "disagree": 0}, "on_each_pair's_order": {"agree": 6, "disagree": 0}, "mean_difference": -0.715, "mean_absolute_difference_as_percent_of_the_mean_size": 21.7, "mean_absolute_difference_in_changes_between_members_as_percent_of_their_mean_size": 6.6}}}, {"quantity": "the mean of the two charges' relaxation energies, in eV", "methods_and_checks": ["DFT, in supercells of 120 to 224 sites, with the screened hybrid HSE06, r²SCAN with 1/ε∞ of exact exchange (DD-r²SCAN), the middle-range hybrid HISS and plain r²SCAN. Each has its own band edges and its own curves, along the line between the two charges' minima. A small v is a vacancy. These missed their lab check: 20 in HSE06, mostly in GaN, were too large by 0.17 eV on average (53% of their mean), as an offset and not a factor, though changes within a host were good to 28%."], "members": [{"member": "(+2/+1)", "note": "Its own record has further notes. HSE06's, DD-r²SCAN's and r²SCAN's rest on an extended curve.", "HSE06": 1.41, "DD-r²SCAN": 1.49, "HISS": 1.61, "r²SCAN": 1.14}, {"member": "(+1/0)", "HSE06": 0.99, "DD-r²SCAN": 1.02, "HISS": 1.09, "r²SCAN": 0.89}, {"member": "(0/-1)", "HSE06": 0.95, "DD-r²SCAN": 0.99, "HISS": 1.04, "r²SCAN": 0.85}, {"member": "(-2/-3)", "note": "-3 is never the stable charge. HSE06's, DD-r²SCAN's, HISS's and r²SCAN's rest on an extended curve.", "HSE06": 1.1, "DD-r²SCAN": 1.14, "HISS": 1.17, "r²SCAN": 1.04}], "agreement": {"margin": 0.03, "all methods": {"on_each_member's_sign": {"agree": 4, "disagree": 0}, "on_each_pair's_order": {"agree": 5, "disagree": 0}}, "DD-r²SCAN against HSE06": {"on_each_member's_sign": {"agree": 4, "disagree": 0}, "on_each_pair's_order": {"agree": 5, "disagree": 0}, "mean_difference": 0.0475, "mean_absolute_difference_as_percent_of_the_mean_size": 4.3, "mean_absolute_difference_in_changes_between_members_as_percent_of_their_mean_size": 10.1}, "HISS against HSE06": {"on_each_member's_sign": {"agree": 4, "disagree": 0}, "on_each_pair's_order": {"agree": 6, "disagree": 0}, "mean_difference": 0.115, "mean_absolute_difference_as_percent_of_the_mean_size": 10.3, "mean_absolute_difference_in_changes_between_members_as_percent_of_their_mean_size": 26.8}, "r²SCAN against HSE06": {"on_each_member's_sign": {"agree": 4, "disagree": 0}, "on_each_pair's_order": {"agree": 6, "disagree": 0}, "mean_difference": -0.133, "mean_absolute_difference_as_percent_of_the_mean_size": 11.9, "mean_absolute_difference_in_changes_between_members_as_percent_of_their_mean_size": 42.3}}}, {"quantity": "the classical barrier to capturing an electron, in eV, where the level is in the gap and the curves give one under 2.5", "methods_and_checks": ["DFT, in supercells of 120 to 224 sites, with the screened hybrid HSE06, r²SCAN with 1/ε∞ of exact exchange (DD-r²SCAN), the middle-range hybrid HISS and plain r²SCAN. Each has its own band edges and its own curves, along the line between the two charges' minima. A small v is a vacancy. These missed their lab check: half of 16 in HSE06 were 0.12 to 2.3 eV where the measured activation energy is under 0.09, so a high one doesn't show that the real capture is slow."], "members": [{"member": "(+2/+1)", "note": "Its own record has further notes.", "HSE06": 1.9, "HISS": 2.44, "r²SCAN": 1.71}, {"member": "(+1/0)", "note": "HSE06's, DD-r²SCAN's and HISS's rest on an extended curve.", "HSE06": 0.43, "DD-r²SCAN": 0.74, "HISS": 0.67, "r²SCAN": 0.23}, {"member": "(0/-1)", "HSE06": 0.19, "DD-r²SCAN": 0.42, "HISS": 0.33, "r²SCAN": 0.07}, {"member": "(-2/-3)", "note": "-3 is never the stable charge. DD-r²SCAN's and r²SCAN's rest on an extended curve.", "HSE06": 0.1, "DD-r²SCAN": 0.04, "HISS": 0.11}]}, {"quantity": "the classical barrier to capturing a hole, in eV, where the level is in the gap and the curves give one under 2.5", "methods_and_checks": ["DFT, in supercells of 120 to 224 sites, with the screened hybrid HSE06, r²SCAN with 1/ε∞ of exact exchange (DD-r²SCAN), the middle-range hybrid HISS and plain r²SCAN. Each has its own band edges and its own curves, along the line between the two charges' minima. A small v is a vacancy. These missed their lab check: half of 16 in HSE06 were 0.12 to 2.3 eV where the measured activation energy is under 0.09, so a high one doesn't show that the real capture is slow."], "members": [{"member": "(+2/+1)", "note": "Its own record has further notes. HSE06's, DD-r²SCAN's and r²SCAN's rest on an extended curve.", "HSE06": 0.06, "DD-r²SCAN": 0.01, "HISS": 0.01}, {"member": "(+1/0)", "HSE06": 1.71, "DD-r²SCAN": 2.02, "HISS": 1.96, "r²SCAN": 1.1}, {"member": "(0/-1)", "note": "HSE06's and r²SCAN's rest on an extended curve."}, {"member": "(-2/-3)", "note": "-3 is never the stable charge. HSE06's is over 2.5."}]}]}